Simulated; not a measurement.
{"formula": "Ti5Ga2Sb", "space_group": "I4/mcm", "property": "plasma frequency and Fermi velocity", "method": {"name": "r²SCAN", "program": "The DFT code and BoltzTraP2 26.3.1", "known_error": "In our tests on 28 metals, its plasma frequencies missed the measured ones by 13% in the median and were mostly too high, most of all in the magnets Fe and FeSn, at 1.7 and 2.6 times the measured."}, "notes": ["BoltzTraP2 interpolated the bands from 331 irreducible k-points. The sums over the Fermi surface are at 300 K, without spin–orbit coupling, averaged over magnetic domains. The plasma frequency is Drude's, unscreened. All electrons are taken to have one mean free path λ, which isn't calculated. Correlations that make electrons heavier are left out.", "These are the figures of the magnetic order that is given, and can change much with that order.", "The remaining notes are on the crystal's structure and ground state.", "r²SCAN can give a metal moments that are too large, or that the real one lacks, and can choose the wrong order."], "caution": "The crystal's structure or ground state is in some doubt; see the notes after the results.", "structure": {"cell": {"a": 6.83, "c": 11.797}, "sites": [["Ti", "4c", 0, 0, 0], ["Ti", "16l", 0.16, 0.66, 0.1501], ["Ga", "8h", 0.3636, 0.8636, 0], ["Sb", "4a", 0, 0, 0.25]], "relaxed_in": "r²SCAN", "starting_structure": "a calculated one from the Alexandria database"}, "values": {"plasma_frequency_eV": 2.3, "rms_fermi_velocity_1e5_m_per_s": 2.14, "resistivity_times_mean_free_path_1e-16_ohm_m2": 21.5, "lowest_plasma_frequency_eV": 2.17, "highest_plasma_frequency_eV": 2.37, "resistivity_times_mean_free_path_along_best_axis_1e-16_ohm_m2": 20.3, "resistivity_times_mean_free_path_along_worst_axis_1e-16_ohm_m2": 24.4, "spin_polarisation_of_current_percent": 11}, "ground_state": {"method": "r²SCAN", "program": "dft", "energy_above_hull_meV_per_atom": 51, "magnetic_order": "ferromagnetic", "kind_of_order_is_decided_in_this_method": false}, "notes_on_the_results": {"notes": ["The plasma frequency is 2.37 eV in the ab plane and 2.17 along c, with a root mean square of 2.30.", "The resistivity times λ is 20.3 × 10⁻¹⁶ Ω m² in the ab plane and 24.4 along c, with a harmonic mean of 21.5.", "The mean plasma frequency is 1.72 eV for the majority spin and 1.54 eV for the minority spin, which add in squares. In these sums the two spins have 0.34 and 0.42 states per eV and atom, with root-mean-square velocities of 2.38 and 1.92 × 10⁵ m/s. With one relaxation time, the current's spin polarisation is 11%, in favour of the majority spin.", "The remaining notes are on the crystal's structure and ground state.", "The magnetic order is undecided, since the lowest states are too close to rank with confidence.", "In its magnetic order, a distortion strains the crystal by up to 0.2% and shifts atoms by up to 0.04 Å, which is averaged out in the structure that is given."]}, "run_times": {"this_property": ["r²SCAN single point with band energies, 5 runs (16 atoms, 300 k-points, spin-polarised): from 62 s (bands at 54 k-points) to 2.8 min (bands at 331 k-points) on 16 vCPUs, summing to 8.0 min.", "BoltzTraP2, band interpolation and Boltzmann transport, 3 runs (16 atoms, 20 bands): from 5 s (331 irreducible k-points) to 7 s (140 irreducible k-points) on 4 vCPUs (AMD EPYC), summing to 18 s.", "Together these used 2.2 vCPU-hours."]}}